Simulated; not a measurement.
{"formula": "Ti2MnGa", "space_group": "P4/mmm", "property": "magnetic ground state among collinear orders", "method": {"name": "r²SCAN", "program": "dft", "known_error": "On metals of V to Ni other than oxides and halides in our tests, it told rightly whether a magnet has a net moment or is an antiferromagnet in 82 of 96, made strong magnets' net moments 14% too large on average, and gave moments to 13 of 22 that have no magnetic order. Its competing phases and elements may have used any of our builds. Put on one zero, their energies agreed within 0.13 meV per atom in nine of ten, but about one magnetic run in fifty ended in another state."}, "values": {"magnetic_order": "none", "kind_of_order_is_decided_in_this_method": true, "net_moment_μB_per_formula_unit": 0.0}, "structure": {"cell": {"a": 3.064, "c": 6.057}, "sites": [["Ti", "2g", 0, 0, 0.2301], ["Mn", "1c", 0.5, 0.5, 0], ["Ga", "1d", 0.5, 0.5, 0.5]], "relaxed_in": "r²SCAN", "starting_structure": "a calculated one from the Open Quantum Materials Database"}, "ground_state": {"method": "r²SCAN", "program": "dft", "energy_above_hull_meV_per_atom": 18}, "notes_on_the_results": {"notes": ["The crystal lies 18 meV per atom above another structure of this formula, one from the Materials Project in space group F-43m.", "No lower state came from starting with parallel or opposed spins."]}}